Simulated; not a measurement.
{"formula": "Na2Pt(SeO3)2", "space_group": "C2/m", "property": "band gap", "method": {"name": "HSE06, without phonons or spin–orbit coupling, but for the values that name the coupling", "program": "dft", "known_error": "We have no test on such crystals, and in our tests on nine compounds of Pd, Pt or Ir without moments, none an oxide, fluoride or chloride, HSE06 missed the measured gap by 0.3 eV on average, either way."}, "notes": ["If this gap lies between the filled and the empty d levels of Pt, excitations within that shell can absorb light far below it.", "HSE06's band edges were sought on its k-mesh, at points where the ground state's bands lie at or near their edges, and where its own levels pointed to a narrower gap. So a place that symmetry doesn't fix is usually taken from those bands, and is only rough.", "The change that spin–orbit coupling makes to the gap is from HSE06 made self-consistent with it.", "Coordinates of k are in the reciprocal axes of the conventional cell."], "structure": {"cell": {"a": 11.236, "b": 5.349, "c": 6.766, "beta": 121.18}, "sites": [["Na", "4i", 0.3559, 0, 0.2141], ["Pt", "2a", 0, 0, 0], ["Se", "4i", 0.2986, 0, 0.6987], ["O", "4i", 0.4078, 0, 0.6045], ["O", "8j", 0.1544, 0.2542, 0.1045]], "relaxed_in": "r²SCAN", "starting_structure": "a calculated one from the Alexandria database"}, "values": {"band_gap_eV": 3.47, "gap_type": "direct", "valence_top_at": "near k = (0, 0.44, 0.5)", "conduction_bottom_at": "near k = (0, 0.44, 0.5)", "least_direct_gap_eV": 3.47, "band_gap_with_spin_orbit_eV": 3.34, "gap_type_with_spin_orbit": "indirect, but nearly direct", "least_direct_gap_with_spin_orbit_eV": 3.36}, "ground_state": {"method": "r²SCAN", "program": "dft", "energy_above_hull_meV_per_atom": 34, "band_gap_eV": 2.14, "band_gap_with_spin_orbit_eV": 2.03, "magnetic_order": "none"}, "notes_on_the_results": {"notes": ["The valence bands are as high at a point near k = (0.83, 0.5, −0.4), to within 0.01 eV."]}, "run_times": {"this_property": ["HSE06 single point with band energies, 2 runs (11 atoms): 8 s (3×3×3 k-mesh, bands at 4 k-points) and 19 s (60 k-points, bands at 7 k-points) on 16 vCPUs (Intel Xeon).", "HSE06+SOC single point with band energies (11 atoms, 3×3×3 k-mesh, bands at 4 k-points): 2.2 min on 16 vCPUs (Intel Xeon).", "Together these used 43 vCPU-minutes."]}}